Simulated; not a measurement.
{"formula": "Sr3Au", "space_group": "Cmcm", "property": "electric field gradients and quadrupole couplings", "method": {"name": "r²SCAN+rVV10", "program": "dft", "known_error": "In our tests on 74 crystals, 83 quadrupole couplings of various elements lay typically 10% from the measured ones, and within 25% four times in five, though small ones can be far off."}, "notes": ["The gradients are for atoms at rest. Vzz is the tensor's principal value of largest size. A coupling is the size of eQVzz/h, for the isotope's tabulated quadrupole moment Q (Stone, IAEA, INDC(NDS)-0833, 2021). A site's number counts its element's sites in the structure's order. The gradients are calculated with harder PAW data than usual, which can change the gradients at elements other than Au by about a tenth.", "Spin–orbit coupling is left out, which can move the gradients at and beside Au. In our tests it moved some heavy elements' by next to nothing, and Bi's in Bi₂Se₃ by over half."], "caution": "Some of these results are doubtful; see the notes after them.", "values": {"sites": {"Sr1": {"Vzz_1e21_V_per_m2": 4.26, "asymmetry": 0.21, "isotope": "87Sr", "quadrupole_coupling_size_MHz": 31.4, "highest_NQR_line_MHz": 5.22}, "Sr2": {"Vzz_1e21_V_per_m2": 1.61, "asymmetry": 0.16, "isotope": "87Sr", "quadrupole_coupling_size_MHz": 11.8, "highest_NQR_line_MHz": 1.97}}}, "structure": {"cell": {"a": 4.329, "b": 14.265, "c": 10.49}, "sites": [["Sr", "4c", 0, 0.0841, 0.25], ["Sr", "8f", 0, 0.3541, 0.0694], ["Au", "4c", 0, 0.7466, 0.25]], "relaxed_in": "r²SCAN+rVV10", "starting_structure": "a calculated one from the Alexandria database"}, "ground_state": {"method": "r²SCAN+rVV10", "program": "dft", "energy_above_hull_meV_per_atom": 13, "magnetic_order": "none"}, "notes_on_the_results": {"notes": ["By Löwdin's projections, Au's d orbitals hold 9.68 electrons, and dxy + dx²−y² − (dxz + dyz)/2 − dz² is 0.00, with z along the axis of Vzz. These counts move charge from anions to cations, so they compare only between sites with like neighbours, and to about 0.03 electron. A positive imbalance makes Vzz more positive, but uneven p orbitals, which aren't counted, often outweigh it.", "At Sr1 and Sr2, a coarser mesh of k-points may change the gradient by up to a quarter, or by 0.04 × 10²¹ V/m² where it is small.", "Where the asymmetry is near 1, Vzz's sign and axis say little.", "The remaining notes are on the crystal's structure and ground state.", "Another structure of this formula, one built by analogy with a form of Eu₃Au, in space group Pnma, lies 6 meV per atom below the crystal.", "No moments are counted, by the atomic spheres and the net moment, but the run that gives the ground state's energy is spin-polarised, which the real crystal may not be. Its spin density's absolute value adds up to 0.19 μB per atom. Other results here may be for a state without spin."]}, "run_times": {"this_property": ["r²SCAN+rVV10 single point with electric field gradients, 2 runs (8 atoms, 800 eV cutoff): 43 s (600 k-points) and 71 s (1,280 k-points) on 16 vCPUs (AMD EPYC).", "r²SCAN+rVV10 single point (8 atoms, 288 k-points, spin-polarised): 61 s on 16 vCPUs (AMD EPYC).", "Together these used 47 vCPU-minutes."]}}